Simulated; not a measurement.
{"formula": "C8H14Cu2N6O5", "space_group": "C2/c", "property": "Bader charges", "method": {"name": "r²SCAN+rVV10, with Bader's analysis of the density", "program": "our DFT code", "known_error": "In our tests on over 100 crystals, our DFT code's and VASP's mean charges of an element differed by 0.01 e in the median, and by about 0.3 e at most, in perchlorates, where our DFT code's match a calculation with all the electrons."}, "notes": ["Sites are numbered by element in the order of the structure's list, and are given only where an element's atoms differ by 0.05 e or more.", "A Bader charge is not an oxidation state: in a salt it's usually smaller, and in an alloy it also counts how the atoms share the space.", "Our own script averages the atoms' charges, and gives any maximum of the density on a bond between two like atoms of a non-metal or metalloid to those atoms.", "The remaining notes are on the crystal's structure and ground state.", "r²SCAN binds monovalent Cu in oxides too weakly against divalent Cu and the metal, by about 0.1 eV for each Cu atom in our test against measurement. So it makes Cu₂O unstable against CuO and Cu, though the real one is stable.", "Without a U, the gap in r²SCAN+rVV10 of a compound with moments on an open d shell can be several times too narrow.", "r²SCAN+rVV10 can choose the wrong magnetic order, or give one to a crystal that really has none."], "structure": {"cell": {"a": 12.894, "b": 6.255, "c": 16.031, "beta": 107.61}, "sites": [["Cu", "8f", 0.0522, 0.2342, 0.0154], ["C", "8f", 0.1077, 0.4054, 0.1888], ["C", "8f", 0.1845, 0.1937, 0.5769], ["C", "8f", 0.2141, 0.3215, 0.1781], ["C", "8f", 0.2271, 0.2295, 0.9514], ["O", "4e", 0, 0.9338, 0.25], ["O", "8f", 0.1239, 0.2241, 0.9167], ["O", "8f", 0.219, 0.2855, 0.399], ["N", "8f", 0.0164, 0.2891, 0.1273], ["N", "8f", 0.0888, 0.164, 0.5572], ["N", "8f", 0.1971, 0.2961, 0.0854], ["H", "8f", 0.0067, 0.144, 0.1533], ["H", "8f", 0.0415, 0.1566, 0.7979], ["H", "8f", 0.0554, 0.3683, 0.3839], ["H", "8f", 0.0979, 0.4256, 0.6716], ["H", "8f", 0.1075, 0.3849, 0.2564], ["H", "8f", 0.2175, 0.0721, 0.7921], ["H", "8f", 0.2333, 0.1651, 0.2098]], "relaxed_in": "r²SCAN+rVV10", "starting_structure": "a measured one from the Crystallography Open Database"}, "values": {"mean_charges_e": {"Cu": 1.11, "C": 1.06, "O": -1.24, "N": -1.32, "H": 0.24}, "charges_of_unlike_sites_e": {"C1": 0.31, "C2": 2.05, "C3": 0.37, "C4": 1.51, "N1": -1.12, "N2": -1.52, "N3": -1.31, "H1": 0.45, "H2": 0.62, "H3": 0.45, "H4": 0.06, "H5": 0.05, "H6": 0.06, "H7": 0.03}, "mean_basin_volumes_Å3": {"Cu": 11.4, "C": 6.6, "O": 17.3, "N": 13.6, "H": 4.6}}, "ground_state": {"method": "r²SCAN+rVV10", "program": "our DFT code", "energy_above_hull_meV_per_atom": 168, "magnetic_order": "antiferromagnetic"}, "notes_on_the_results": {"notes": ["The remaining notes are on the crystal's structure and ground state.", "Its volume ends 10% smaller and its cell's b ends 9% shorter than in the measured structure from which it began. The calculation leaves out thermal and zero-point expansion."]}, "run_times": {"this_property": ["Our DFT code, r²SCAN+rVV10 single point with Bader charges (140 atoms, 36 k-points, spin-polarised): 8.8 min on 16 vCPUs (Intel Xeon)."]}}